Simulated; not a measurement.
{"formula": "AgBiS2", "space_group": "R-3m", "property": "relaxed structure and formation energy", "method": {"name": "r²SCAN+rVV10", "program": "dft"}, "notes": ["A learned potential took the relaxation's first steps, and DFT finished it. No distortion of lower symmetry was looked for, except any that an order of spins or orbitals brings, so the crystal may be unstable against one.", "The values with spin–orbit coupling rest on a further run, with no atom moved. All the others leave it out. In our tests on four compounds of Pb, formation energies lay 0.12 eV per atom below measured enthalpies on average without the coupling, and 0.03 below with it.", "The hull is built from a list of measured and predicted phases of these elements, in the same method. Most of those were relaxed by a learned potential and then loosely by DFT, which in a few left the potential's cell as it was.", "In our tests the cohesive energies of 22 transition metals missed by 0.4 eV per atom on average, and a compound carries its elements' errors in proportion.", "Without spin–orbit coupling, which lowers free atoms of Tl, Pb, Bi and Po, the cohesive energy is too high.", "A crystal with this formula and space group has been made, but this one began from another, predicted structure, and needn't have the same arrangement of atoms.", "The formation energy is relative to fcc Ag, rhombohedral Bi and orthorhombic S₈.", "r²SCAN+rVV10 puts Cu's and Ag's filled d levels too high, so such a compound's gap is typically 0.6 to 1.1 eV too narrow, and can close.", "With spin–orbit coupling a gap in r²SCAN+rVV10 is usually too narrow, so it needn't be nearer the real one than the gap without."], "caution": "Some of these results are doubtful; see the notes after them.", "structure": {"cell": {"a": 4.104, "c": 23.031}, "sites": [["Ag", "3a", 0, 0, 0], ["Bi", "3b", 0, 0, 0.5], ["S", "6c", 0, 0, 0.1012]], "relaxed_in": "r²SCAN+rVV10", "before_relaxation": {"source": "a calculated one from the Alexandria database", "space_group": "R-3m", "cell": {"a": 4.198, "c": 23.016}, "sites": [["Ag", "3a", 0, 0, 0], ["Bi", "3b", 0, 0, 0.5], ["S", "6c", 0, 0, 0.1024]]}}, "values": {"formation_energy_eV_per_atom": -0.231, "energy_above_hull_meV_per_atom": 101, "cohesive_energy_eV_per_atom": 3.2, "band_gap_eV": 1.51, "gap_is_direct": false, "least_direct_gap_eV": 2.21, "density_g_per_cm3": 5.65, "volume_Å3_per_atom": 27.99, "magnetic_order": "none", "formation_energy_with_spin_orbit_eV_per_atom": -0.141, "band_gap_with_spin_orbit_eV": 0.95, "least_direct_gap_with_spin_orbit_eV": 1.76, "dimensions_of_bonding": 3, "is_polar": false, "nearest_neighbours_Å": {"Ag–S": 2.33, "Bi–S": 2.81}, "neighbours": {"Ag": "2 S at 2.33 Å (180° apart)", "Bi": "6 S at 2.81 Å [BiS₆ octahedron, angles 86 to 94°]", "S": "1 Ag at 2.33 Å and 3 Bi at 2.81 Å"}, "lowest_mixture_of_other_formulas": [{"formula": "AgBi3S5", "space_group": "C2/m", "share_of_atoms": 0.75, "formation_energy_eV_per_atom": -0.4, "structure_is_from": "the Materials Project"}, {"formula": "Ag2S", "space_group": "P2_1/c", "share_of_atoms": 0.25, "formation_energy_eV_per_atom": -0.107, "structure_is_from": "the Materials Project"}], "energy_above_that_mixture_meV_per_atom": 97}, "measured": ["Measured on AgBiS2 (alloy, Fm-3m): band gap 0.98 eV (295 K, UV-Vis-NIR absorption).", "Measured on AgBiS2 (alloy, Fm-3m): band gap 0.79 eV (photothermal deflection spectroscopy).", "Measured on AgBiS2 (matildite, P-3m1): density 6.9 g/cm³ (measured density).", "Measured on AgBiS2 (phase not stated): density 7.02 g/cm³ (300 K, X-ray density).", "Measured on AgBiS2 (matildite, P-3m1): density 6.99 g/cm³ (calculated from cell, X-ray).", "Measured on AgBiS2 (phase not stated): formation enthalpy -118.6 kJ/mol, or -0.3073 eV/atom (298 K, EMF).", "Measured on AgBiS2 (phase not stated): formation enthalpy -118.6 kJ/mol (298 K, EMF).", "Measured on AgBiS2 (P-3m1): volume 22.79 Å³/atom (diffraction)."], "notes_on_the_results": {"notes": ["In a separate calculation of its elastic constants at 0 K, a strain lowered the structure's energy, so it came out mechanically unstable. These values are for it undistorted.", "Through its 6 S, Bi shares edges with 6 Bi. That count leaves out Ag.", "The crystal lies 101 meV per atom above another structure of this formula, one from our own calculations in space group P3_121. That structure has a formation energy of −0.332 eV per atom and 22.7 Å³ per atom, and is listed with 12 atoms in its primitive cell. On its own mesh of k-points, that structure's gap is 1.1 eV in r²SCAN+rVV10.", "No moments survive from a start with parallel spins.", "The band gap is indirect, from a point near k = (0.29, 0.29, 1.5) to Γ. The least direct gap lies at a point near k = (0.25, 0, 0.5). Here k is in the reciprocal axes of the conventional cell."], "on_the_method": {"known_error": "On compounds with a large volume per atom in our tests, it missed measured formation enthalpies by 0.06 eV per atom and volumes by 1.7% on average. Its competing phases and elements may have used any of our builds. Put on one zero, their energies agreed within 0.13 meV per atom in nine of ten, but about one magnetic run in fifty ended in another state."}}, "run_times": {"relaxation_and_ground_state": ["The learned potential PET-MAD, first guess at the structure, which DFT may not use (4 atoms): 18 s on 4 vCPUs (Intel Xeon).", "r²SCAN+rVV10 single point, 3 runs (4 atoms): from 4 s (50 k-points) to 6 s (100 k-points, spin-polarised) on 4 vCPUs (AMD EPYC), summing to 15 s.", "r²SCAN+rVV10 relaxation (4 atoms, 100 k-points, 5 steps): 5 s on 4 vCPUs (AMD EPYC).", "r²SCAN+rVV10 single point with band energies, 3 runs (4 atoms, 100 k-points): from 4 s (bands at 26 k-points) to 8 s (bands at 69 k-points) on 4 vCPUs (AMD EPYC), summing to 19 s.", "r²SCAN+rVV10+SOC single point with band energies (4 atoms, 50 k-points, bands at 12 k-points): 6 s on 4 vCPUs (AMD EPYC).", "r²SCAN+rVV10+SOC single point with band energies (4 atoms, 50 k-points, with a search for the band edges over many further k-points): 6 s on 16 vCPUs (AMD EPYC).", "Together these used 5.8 vCPU-minutes."]}}